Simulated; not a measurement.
{"formula": "Ca4Sb2O", "space_group": "I4/mmm", "property": "point defect", "of": {"defect": "Fe on Ca's site", "site": ["Ca", "4c", 0, 0.5, 0]}, "method": {"name": "HSE06 supercell at one k-point, with the atoms held where r²SCAN+rVV10 left them after a search in PBEsol, and corrected for its size", "program": "VASP 6.6.1, with our DFT code for the band gap and the permittivities, and pydefect 0.10.1 for the correction", "known_error": "Twelve levels of V to Ni in five semiconductors, none an oxide or halide, lay 0.2 eV too near the valence band on average and up to 0.75."}, "notes": ["Charges from +4 to −2 were calculated, in a supercell of 49 atoms whose images lie 10.4 Å apart. There, at one mean-value k-point, away from Γ, VASP relaxed 35 defect structures with PBEsol, and then, with r²SCAN+rVV10, the best at each charge that the defect held. A relaxation stops, often at its first step in the second functional, once it is predicted to gain under 4 meV more in the first or 8 meV in the second, and that gain is counted. One that runs out of steps may have up to 50 meV left. The size correction (after Kumagai and Oba) uses a static permittivity of 17 to 33 by axis. Of two sites it is on the one that is lowest at a charge of 0, by 1.04 eV in PBEsol. Its other charges were started only there, and on another site its levels may differ.", "Where Fe has a partly filled d or f shell, its levels are less sure, since its structures and spins come from semilocal functionals, and a hybrid too can misplace such a shell.", "An electron that might trap itself beside it wasn't sought. Only the nearest neighbours are listed, so longer bonds may be left out.", "The remaining notes are on the crystal's structure and ground state.", "The gap in r²SCAN+rVV10 is typically 20 to 30% too narrow, by our tests.", "With spin–orbit coupling a gap in r²SCAN+rVV10 is usually too narrow, so it needn't be nearer the real one than the gap without."], "caution": "Some of these results are doubtful; see the notes after them.", "structure": {"cell": {"a": 4.668, "c": 16.212}, "sites": [["Ca", "4c", 0, 0.5, 0], ["Ca", "4e", 0, 0, 0.1651], ["Sb", "4e", 0, 0, 0.3607], ["O", "2a", 0, 0, 0]], "relaxed_in": "r²SCAN+rVV10", "starting_structure": "a measured one from the Crystallography Open Database"}, "values": {"host_band_gap_eV": 1.54, "stable_charges": [0, -1], "transition_levels": [{"charges": "0/-1", "above_valence_band_eV": 1.53, "below_conduction_band_eV": 0.02}]}, "ground_state": {"method": "r²SCAN+rVV10", "program": "our DFT code", "energy_above_hull_meV_per_atom": 0, "magnetic_order": "none"}, "notes_on_the_results": {"notes": ["VASP then ran HSE06 on six of the defect's structures and on the perfect cell, with the atoms held. Those are the states that were stable in r²SCAN or might become so, with any other spin that lay lowest in PBEsol but that neither of the two could hold, and the hybrid hasn't tested any other charge. The valence-band top is the perfect cell's highest level, moved by r²SCAN's step from its k-point to the true top, and the gap of 1.5 eV is HSE06's by our DFT code. These values leave out spin–orbit coupling, which narrows the ground state's gap by 0.18 eV.", "As the Fermi level rises through the gap, the defect's charge goes from 0 to −1. (0/−1) lies 1.53 eV above the valence-band top and 0.02 eV below the conduction-band bottom. No positive state was found to be stable in the gap (though the crossing (+1/0) lies only 0.39 eV inside the valence band).", "Counting from the valence-band top, the study from r²SCAN+rVV10's energies, in the same gap, has (0/−1) at 1.23 eV.", "At a charge of 0, with four unpaired electrons and 95% of the atoms' spin on one Fe, it has 2 O at 2.03 Å and 4 Sb at 3.28 Å, where Ca had 2 O at 2.33 Å and 4 Sb at 3.25 Å. At a charge of −1, with three unpaired electrons and 97% of the atoms' spin on one Fe, it has 2 O at 2.26 Å and 4 Sb at 3.27 Å, where Ca had 2 O at 2.33 Å and 4 Sb at 3.25 Å.", "In HSE06 some of the charge is in a band at a charge of +4, +2 and −2, so those are left out.", "The level (0/−1) lies so near the conduction-band bottom that the charge −1 may not be stable."]}, "run_times": {"this_property": ["Our DFT code, r²SCAN single point, 2 runs (7 atoms): 6 s (75 k-points) and 7 s (243 k-points) on 4 vCPUs (Intel Xeon Platinum 8488C).", "Our DFT code, r²SCAN single point with band energies, 5 runs (7 atoms, 75 k-points): from 4 s (bands at 5 k-points) to 8 s (bands at 55 k-points) on 4 vCPUs, summing to 29 s.", "Our DFT code, HSE06 single point with band energies (7 atoms, 147 k-points, bands at 2 k-points): 58 s on 16 vCPUs (AMD EPYC).", "Our DFT code, r²SCAN single point with band energies (7 atoms, 147 k-points, bands at 4 k-points): 7 s on 4 vCPUs (AMD EPYC).", "Our DFT code, r²SCAN DFPT Γ-point phonons, permittivity and Born charges with their ground state (7 atoms, 100 k-points, 600-point k-mesh for the density and further k-points of its own for the field's response): 37 s on 16 vCPUs (AMD EPYC).", "pydefect, finite-size charge corrections, 44 runs: 2 to 3 s each on 4 vCPUs, summing to 1.7 min.", "Its runs, timed or not, include those on the perfect crystal, and the semilocal search for the defect's structures."]}}